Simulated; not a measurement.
{"formula": "CaGe2S4", "space_group": "Pnma", "property": "spin–orbit splittings at the band edges", "method": {"name": "r²SCAN with spin–orbit coupling", "program": "dft", "known_error": "In our tests on 11 semiconductors with no atom heavier than tellurium, r²SCAN's split-off energies were typically 5% under the measured ones (in Carrier and Wei, arXiv:cond-mat/0403409), while its gaps are usually too narrow, and its spin splittings have had only one test against measurement (Sakano et al., arXiv:1205.3005)."}, "notes": ["The bands, and so the gap, were made self-consistent with spin–orbit coupling, with no atom moved.", "The crystal has an inversion, which with time reversal keeps every level twofold, so no band's spins are split.", "Coordinates of k are in the reciprocal axes of the conventional cell.", "The remaining notes are on the crystal's structure and ground state.", "The gap in r²SCAN is typically 20 to 30% too narrow, by our tests."], "structure": {"cell": {"a": 13.712, "b": 7.976, "c": 6.215}, "sites": [["Ca", "4c", 0.2297, 0.25, 0.4836], ["Ge", "4a", 0, 0, 0], ["Ge", "4c", 0.4136, 0.25, 0.9038], ["S", "4c", 0.0624, 0.25, 0.7423], ["S", "4c", 0.4119, 0.25, 0.2574], ["S", "8d", 0.1612, 0.5313, 0.2523]], "relaxed_in": "r²SCAN", "starting_structure": "a calculated one from the Alexandria database"}, "values": {"r²SCAN_gap_without_the_coupling_eV": 1.66, "r²SCAN_gap_with_the_coupling_eV": 1.66, "valence_top_at": "Γ", "conduction_bottom_at": "near k = (0, 0, 0.31)", "valence_spin_splitting_meV": 0, "valence_spin_splitting_coefficient_α_eV_Å": 0, "conduction_spin_splitting_meV": 0, "conduction_spin_splitting_coefficient_α_eV_Å": 0}, "ground_state": {"method": "r²SCAN", "program": "dft", "energy_above_hull_meV_per_atom": 59, "magnetic_order": "none"}, "notes_on_the_results": {"notes": ["Without the coupling, neither edge is a threefold level that lies clear of the other bands, so no split-off energy is given."]}, "run_times": {"this_property": ["r²SCAN+SOC single point with band energies (28 atoms, 18 k-points, with a search for the band edges over many further k-points): 47 s on 16 vCPUs (AMD EPYC)."]}}